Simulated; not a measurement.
{"formula": "La2Ni2In", "space_group": "P4/mbm", "property": "surface energy and work function", "of": {"face": "(1 1 0)", "terminations": ["half a plane of La, with 2 In at 0.78 Å beneath it as cut", "half a plane of La, with Ni at 0.66 Å beneath it as cut"]}, "method": {"name": "r²SCAN on a slab", "program": "dft", "known_error": "In our r²SCAN tests, work functions were 0.2 eV too low on average and up to 0.7 (37 faces of 16 crystals), and five elements' mean surface energies within 21% of measurement; compounds' are untested."}, "notes": ["The slab has no spin, so any moment that Ni would take up at the face is left out.", "The surface stress is rough: in our test on one face of a metal, it went from 0.8 to 1.9 N/m with the mesh and the thickness.", "The cut leaves half of one plane on each side, and a face that ends in a whole plane can have very different values.", "The slab's two sides differ, so its energy and stress are their means, and any pair of numbers is in the order of the terminations.", "The slab is bare and stoichiometric. A learned potential (PET-OMat) chose its cut and starting positions, from which r²SCAN relaxed it, with its middle held. A reconstruction may have been missed, and no other thickness was tried.", "The remaining notes are on the crystal's structure and ground state.", "A real form can lie above another if it is made at high pressure or temperature. DFT can also misrank two forms, as r²SCAN puts rutile above anatase, and hcp Co above bcc."], "values": {"mean_surface_energy_J_per_m2": 1.08, "work_function_eV": [3.43, 3.18], "mean_tensile_surface_stress_averaged_over_directions_N_per_m": 0.9, "outer_atoms_move_out_from_slab_middle_A": [{"La": -0.07}, {"La": -0.37}]}, "structure": {"cell": {"a": 7.615, "c": 3.889}, "sites": [["La", "4g", 0.178, 0.678, 0], ["Ni", "4h", 0.3835, 0.8835, 0.5], ["In", "2b", 0, 0, 0.5]], "relaxed_in": "r²SCAN", "starting_structure": "a calculated one from the Materials Project", "slab": {"atoms": 60, "thickness_A": 16.2, "surface_cell": {"a": 3.89, "b": 21.54, "gamma": 90.0}}}, "ground_state": {"method": "r²SCAN", "program": "dft", "energy_above_hull_meV_per_atom": 16, "magnetic_order": "none"}, "notes_on_the_results": {"notes": ["The cut breaks 14.3 La–In (3.41 Å), 11.9 La–Ni (2.95 to 3.00 Å), 10.7 La–La (3.83 to 3.96 Å) and 9.6 Ni–In (3.05 Å) bonds per nm², for the two new faces together.", "Another cut of this face gives 1.02 J/m², as the mean of its two sides.", "The remaining notes are on the crystal's structure and ground state.", "The crystal lies 16 meV per atom above another structure of this formula, one built by analogy with a form of Sm₂Ni₂In, in space group Cmmm."]}, "run_times": {"this_property": ["The learned potential PET-OMat, first guess at the structure, which DFT may not use (10 atoms): 9 s on 4 vCPUs (Intel Xeon).", "The learned potential PET-OMat, screening and relaxations of candidate slabs, 3 runs (at most 112 atoms): from 30 s (1 face) to 4.2 min (11 faces) on 16 vCPUs (AMD EPYC), summing to 5.5 min.", "r²SCAN relaxation in a fixed cell (40 atoms, 20 k-points, cell with vacuum, 5 steps): 6 s on one H100 GPU.", "r²SCAN relaxation in a fixed cell, 3 runs (cell with vacuum): from 62 s (20 atoms, 50 k-points, 6 steps) to 5.8 min (60 atoms, 20 k-points, 6 steps) on 16 vCPUs (Intel Xeon), summing to 9.3 min.", "r²SCAN relaxation in a fixed cell (30 atoms, 40 k-points, cell with vacuum, 5 steps): 2.6 min on 4 vCPUs (AMD EPYC).", "r²SCAN single point, 4 runs: from 3.0 min (10 atoms, 960 k-points) to 5.0 min (30 atoms, 84 k-points, cell with vacuum) on 4 vCPUs (Intel Xeon), summing to 16 min.", "r²SCAN single point, 6 runs: from 16 s (10 atoms, 1,008 k-points) to 6.7 min (60 atoms, 42 k-points, cell with vacuum) on 16 vCPUs, summing to 12 min.", "Together these used 8.4 vCPU-hours and 6 s of an H100.", "These runs were for 5 cuts of its faces together."]}}